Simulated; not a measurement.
{"formula": "MgTaVO6", "space_group": "P4_2nm", "property": "piezoelectric response", "method": {"name": "r²SCAN, from the Berry phases and stresses of strained cells, the Born charges and the vibrations at Γ, at 0 K", "program": "dft", "known_error": "In our tests of r²SCAN on three crystals like wurtzite, d₃₃ was 2 to 20% from the measured one, and a soft crystal's coefficients, or those whose electrons' and atoms' parts largely cancel, can be much further off."}, "notes": ["The values leave out spin–orbit coupling.", "The remaining notes are on the crystal's structure and ground state.", "The gap in r²SCAN is typically 20 to 30% too narrow, by our tests."], "values": {"largest_longitudinal_e_C_per_m2": null, "largest_longitudinal_d_pC_per_N": null, "largest_shear_d_pC_per_N": null, "size_of_hydrostatic_d_pC_per_N": null, "largest_longitudinal_g_mV_m_per_N": null, "largest_thickness_coupling_k2_percent": null, "largest_shear_thickness_coupling_k2_percent": null, "largest_clamped_film_e31f_C_per_m2": null, "largest_harvesting_figure_GPa": null, "e_C_per_m2": null, "d_pC_per_N": null}, "structure": {"cell": {"a": 4.637, "c": 8.896}, "sites": [["Mg", "2a", 0, 0, 0], ["Ta", "2a", 0, 0, 0.3328], ["V", "2a", 0, 0, 0.6686], ["O", "4c", 0.1866, 0.1866, 0.513], ["O", "4c", 0.1978, 0.1978, 0.8217], ["O", "4c", 0.2109, 0.2109, 0.1792]], "relaxed_in": "r²SCAN", "starting_structure": "a calculated one from the Alexandria database"}, "ground_state": {"method": "r²SCAN", "program": "dft", "energy_above_hull_meV_per_atom": 96, "magnetic_order": "none"}, "notes_on_the_results": {"notes": ["No reliable coefficients were found. A vibration at Γ is imaginary, at 179i cm⁻¹, so in r²SCAN the crystal would distort, unless zero-point motion or heat holds it. The response to a strain is given only at a minimum. That vibration's kinetic energy is 40% V, 38% Ta and 19% O. Moving the atoms along the vibration at 179i cm⁻¹ would lower the space group to Cm or Pc, or further, depending on how its components are combined."]}, "run_times": {"this_property": ["r²SCAN DFPT Γ-point phonons, permittivity and Born charges with their ground state (18 atoms, 128 k-points, further k-points of its own for the field's response): 2.3 min on 16 vCPUs (Intel Xeon)."]}}